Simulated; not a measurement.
{"formula": "Ba2ScOsO6", "space_group": "Fm-3m", "property": "magnetocrystalline anisotropy and orbital moments", "method": {"name": "r²SCAN with spin–orbit coupling, in the projected form, by second variation", "program": "dft", "known_error": "On insulators with first-row d³ or high-spin d⁵ ions in our tests, it missed the measured anisotropy by up to 0.35 meV per magnetic atom. On eight of those in the DFT code, second variation missed by up to 0.13 meV, which was half of that crystal's measured value, and gave the wrong sign for one with a tiny anisotropy. r²SCAN has no unique form for spins that can tilt. On 60 random magnets with small cells, in the DFT code but with older PAW data and coarser k-meshes, the spin–orbit part in its multicollinear form, which we trust less, differed from the projected form's by a median of 21%, and had the other sign for 6. In the projected form, second variation came within 10% of self-consistent runs for 56 of the 58 of those that had both."}, "notes": ["These values belong to the calculated collinear order, which may well not be the real one, and another order would have others.", "With so heavy an element, second variation can be a third off a self-consistent result.", "With 4d and 5d ions we have set three insulators against measurements, whose sizes are uncertain by a factor of two or three. For SrRu₂O₆ and NaOsO₃ r²SCAN gave the measured easy axis, but a smaller size, by up to about five times, or fifteen with canting left out. For (NH₄)₂ReF₆, with rubidium standing in for its ammonium, it gave about twice the size that a powder's susceptibility suggests, and the other sign.", "The anisotropy is for 0 K, and includes the dipolar energy. We haven't tested the orbital moments against measurements.", "The remaining notes are on the crystal's structure and ground state.", "The magnetic orders were compared without spin–orbit coupling, which is strong on Os, and can change which is lowest.", "r²SCAN can choose the wrong magnetic order, or give one to a crystal that really has none."], "caution": "The crystal's structure or ground state is in some doubt; see the notes after the results.", "structure": {"cell": {"a": 8.157}, "sites": [["Ba", "8c", 0.25, 0.25, 0.25], ["Sc", "4a", 0, 0, 0], ["Os", "4b", 0.5, 0.5, 0.5], ["O", "24e", 0.2583, 0, 0]], "relaxed_in": "r²SCAN", "starting_structure": "a calculated one from the Materials Project"}, "values": {"anisotropy_constant_MJ_per_m3": 2.85, "anisotropy_energy_meV_per_magnetic_atom": 2.4, "easy_axis": "c", "direction_is_clear_of_the_known_error": true, "orbital_moments_μB": {"spins along c": {"Os": -0.082, "O": 0.008}, "spins along a": {"Os": -0.075, "O": 0.008}}}, "ground_state": {"method": "r²SCAN", "program": "dft", "energy_above_hull_meV_per_atom": 0, "magnetic_order": "antiferromagnetic"}, "notes_on_the_results": {"notes": ["In the calculated order, spins are opposed in 2/3 of the Os–Os pairs at 5.77 Å and in none at 8.16 Å. The real crystal's pattern can be another.", "Spin–orbit coupling is added to the collinear state by second variation. In r²SCAN the spin moments within atomic spheres are Os ±1.32, O ±0.11 μB. Without spin–orbit coupling, and on a rough k-mesh, the gap is about 0.5 eV.", "The easy axis is c. Spins at right angles to it, along a, cost 2.42 meV per magnetic atom more, so K = 2.85 MJ/m³. The order has less symmetry than the crystal, and this is for the domain whose spins are reversed by the shortest step along [011] and kept by that along [110].", "In meV per magnetic atom, the energy along a less that along c is made of +2.43 from spin–orbit coupling in second variation and −0.01 from the dipolar fields between the atoms (without a sample's shape). Half the change in each element's spin–orbit energy is Ba −0.15, Sc +0.01, Os +2.42, O +0.01. That splits what two elements cause together equally between them, and would add up to the first part if second order were exact.", "Orbital moments are means over a site's atoms, projected on orthogonalised (Löwdin) atomic orbitals, in second variation, and positive where parallel to the atom's spin.", "The dipolar part is summed over the spin density of the run without spin–orbit coupling. It leaves out each atom's field on itself, taking an atom to be all the points that lie nearest to it.", "In its projected form, r²SCAN sees the spin density only along the direction that is being tested, so a tilt of the spins away from that direction has no exchange field.", "The finest k-mesh has 512 points, with a smearing of 0.05 eV. The directions are compared by their free energies at that smearing. The PAW data and the cutoff, of 594 eV, are the defaults of the DFT code.", "The remaining notes are on the crystal's structure and ground state.", "Without a U, the gap in r²SCAN of a compound with moments on an open d shell can be several times too narrow."]}, "run_times": {"this_property": ["r²SCAN single point (20 atoms, 64 k-points, spin-polarised): 12 s on 4 vCPUs (Intel Xeon).", "NumPy and SciPy, dipolar sum over the spin density: 8 s on 4 vCPUs (Intel Xeon).", "r²SCAN single point with force-theorem magnetic anisotropy, continued from the converged state, 2 runs (20 atoms, 64 k-points, spin-polarised): 66 s and 2.6 min (512-point k-mesh for the non-self-consistent bands) on 4 vCPUs (Intel Xeon).", "Together these used 16 vCPU-minutes."]}}